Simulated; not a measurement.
{"formula": "RuIr5B4", "space_group": "C2/m", "property": "relaxed structure and formation energy", "method": {"name": "r²SCAN", "program": "our DFT code", "known_error": "On alloys and other crystals with few anions or none in our tests, it missed measured formation enthalpies by 0.05 eV per atom and volumes by 1.5% on average. Its competing phases and elements may have used one too. Put on one zero, their energies agreed within 0.13 meV per atom in nine of ten, but about one magnetic run in fifty ended in another state."}, "notes": ["A learned potential took the relaxation's first steps, and DFT finished it. No distortion of lower symmetry was looked for, except any that an order of spins or orbitals brings, so the crystal may be unstable against one.", "The values with spin–orbit coupling rest on a further run, with no atom moved. All the others leave it out. In our tests on six compounds, our DFT code and VASP differed by 0.01 eV per atom on average in the coupling's effect on the formation energy.", "The hull is built from a list of measured and predicted phases of these elements, in the same method. Most of those were relaxed by a learned potential and then loosely by DFT, which in a few left the potential's cell as it was.", "In our tests the cohesive energies of 22 transition metals missed by 0.4 eV per atom on average, and a compound carries its elements' errors in proportion.", "The states at the Fermi level are averaged over about 0.1 eV.", "A label such as Ir1 counts that element's sites, in the structure's order.", "The formation energy is relative to hcp Ru, fcc Ir and α-rhombohedral B.", "Our list of phases has no other structure of this formula, so none was compared."], "structure": {"cell": {"a": 15.477, "b": 2.806, "c": 5.741, "beta": 111.49}, "sites": [["Ru", "2a", 0, 0, 0], ["Ir", "2c", 0, 0, 0.5], ["Ir", "4i", 0.3291, 0, 0.3274], ["Ir", "4i", 0.3296, 0, 0.8331], ["B", "4i", 0.123, 0, 0.3713], ["B", "4i", 0.4342, 0, 0.1827]], "relaxed_in": "r²SCAN", "before_relaxation": {"source": "a calculated one from the Alexandria database", "space_group": "C2/m", "cell": {"a": 15.595, "b": 2.831, "c": 5.771, "beta": 111.63}, "sites": [["Ru", "2a", 0, 0, 0], ["Ir", "2c", 0, 0, 0.5], ["Ir", "4i", 0.3289, 0, 0.3257], ["Ir", "4i", 0.3296, 0, 0.8321], ["B", "4i", 0.123, 0, 0.3728], ["B", "4i", 0.4346, 0, 0.1827]]}}, "values": {"formation_energy_eV_per_atom": -0.269, "energy_above_hull_meV_per_atom": 0, "cohesive_energy_eV_per_atom": 6.94, "band_gap_eV": 0.0, "states_at_fermi_level_per_eV_per_atom": 0.29, "unenhanced_sommerfeld_coefficient_mJ_per_K2_per_mol_of_atoms": 0.69, "density_g_per_cm3": 15.83, "volume_Å3_per_atom": 11.6, "magnetic_order": "none", "formation_energy_with_spin_orbit_eV_per_atom": -0.252, "band_gap_with_spin_orbit_eV": 0.0, "states_at_fermi_level_with_spin_orbit_per_eV_per_atom": 0.3, "dimensions_of_bonding": 3, "is_polar": false, "nearest_neighbours_Å": {"Ir–B": 2.07, "Ru–B": 2.21}, "neighbours": {"Ru": "6 B (4 at 2.21 and 2 at 2.28 Å), 2 Ru at 2.81 Å and 6 Ir (4 at 2.83 and 2 at 2.87 Å) [RuB₆ octahedron, angles 79 to 101°]", "Ir1": "6 B (4 at 2.23 and 2 at 2.28 Å), 6 Ir (2 at 2.81 and 4 at 2.83 Å) and 2 Ru at 2.87 Å [IrB₆ octahedron, angles 78 to 102°]", "Ir2": "3 B (1 at 2.08 and 2 at 2.14 Å) and 8 Ir at 2.68 to 2.90 Å", "Ir3": "3 B (1 at 2.07 and 2 at 2.12 Å), 6 Ir at 2.68 to 2.90 Å and 2 Ru at 2.83 Å", "B1": "5 Ir (2 at 2.12, 2 at 2.14 and 1 at 2.28 Å) and 1 Ru at 2.28 Å", "B2": "4 Ir (1 at 2.07, 1 at 2.08 and 2 at 2.23 Å) and 2 Ru at 2.21 Å"}, "lowest_mixture_of_other_formulas": [{"formula": "Ir4B3", "space_group": "Fmm2", "share_of_atoms": 0.659, "formation_energy_eV_per_atom": -0.26, "structure_is_from": "our own calculations"}, {"formula": "Ru3IrB4", "space_group": "C2", "share_of_atoms": 0.235, "formation_energy_eV_per_atom": -0.352, "structure_is_from": "our own calculations"}, {"formula": "RuIr8", "space_group": "I4/mmm", "share_of_atoms": 0.106, "formation_energy_eV_per_atom": -0.03, "structure_is_from": "Alexandria"}], "energy_above_that_mixture_meV_per_atom": -12}, "notes_on_the_results": {"notes": ["The relaxed crystal is itself among the listed phases, one from Alexandria.", "No lower state came from starting with parallel spins."]}, "run_times": {"relaxation_and_ground_state": ["The learned potential PET-MAD, first guess at the structure, which DFT may not use (10 atoms): 13 s on 4 vCPUs (Intel Xeon).", "Our DFT code, r²SCAN single point, 2 runs (10 atoms): 10 s (80 k-points, spin-polarised) and 16 s (320 k-points, light settings) on 4 vCPUs (AMD EPYC).", "Our DFT code, r²SCAN single point, 3 runs (10 atoms): from 7 s to 13 s (both of those: 320 k-points, spin-polarised, light settings) on 16 vCPUs (AMD EPYC), summing to 31 s.", "Our DFT code, r²SCAN relaxation, 2 runs (10 atoms): 12 s (320 k-points, 6 steps) and 22 s (784 k-points, 5 steps) on 16 vCPUs (AMD EPYC).", "Our DFT code, r²SCAN single point with band energies (10 atoms, 405 k-points, bands at 483 k-points): 16 s on 16 vCPUs (AMD EPYC).", "Our DFT code, r²SCAN single point with density of states (10 atoms, 200 k-points, 1,600-point k-mesh for the density of states): 11 s on 16 vCPUs (AMD EPYC).", "Our DFT code, r²SCAN+SOC single point with density of states (10 atoms, 200 k-points, 1,600-point k-mesh for the density of states): 50 s on 16 vCPUs (AMD EPYC).", "Together these used 40 vCPU-minutes."]}}